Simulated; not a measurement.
{"formula": "Rb3TlF6", "space_group": "I4/mmm", "property": "Bader charges", "method": {"name": "r²SCAN, with Bader's analysis of the density", "program": "our DFT code", "known_error": "In our tests on over 100 crystals, our DFT code's and VASP's mean charges of an element differed by 0.01 e in the median, and by about 0.3 e at most, in perchlorates, where our DFT code's match a calculation with all the electrons."}, "notes": ["Sites are numbered by element in the order of the structure's list, and are given only where an element's atoms differ by 0.05 e or more.", "A Bader charge is not an oxidation state: in a salt it's usually smaller, and in an alloy it also counts how the atoms share the space.", "Our own script averages the atoms' charges, and gives any maximum of the density on a bond between two like atoms of a non-metal or metalloid to those atoms.", "The values leave out spin–orbit coupling.", "The remaining notes are on the crystal's structure and ground state.", "A real form can lie above another if it is made at high pressure or temperature. DFT can also misrank two forms, as r²SCAN puts rutile above anatase, and hcp Co above bcc.", "The gap of a halide in r²SCAN is typically 25 to 35% too narrow, by our tests."], "structure": {"cell": {"a": 6.819, "c": 9.742}, "sites": [["Rb", "2a", 0, 0, 0], ["Rb", "4d", 0, 0.5, 0.25], ["Tl", "2b", 0, 0, 0.5], ["F", "4e", 0, 0, 0.269], ["F", "8j", 0.1876, 0.5, 0]], "relaxed_in": "r²SCAN", "starting_structure": "a calculated one from the Materials Project"}, "values": {"mean_charges_e": {"Rb": 0.92, "Tl": 1.9, "F": -0.78}, "charges_of_unlike_sites_e": {"F1": -0.81, "F2": -0.76}, "mean_basin_volumes_Å3": {"Rb": 29.6, "Tl": 15.2, "F": 18.6}}, "ground_state": {"method": "r²SCAN", "program": "our DFT code", "energy_above_hull_meV_per_atom": 103, "magnetic_order": "none"}, "notes_on_the_results": {"notes": ["The basins leave out 5% of the cell, where the density is under 0.001 electrons per bohr³.", "The remaining notes are on the crystal's structure and ground state.", "The crystal lies 103 meV per atom above another structure of this formula, one built by analogy with a form of Rb₃TlCl₆, in space group P2_1/c."]}, "run_times": {"this_property": ["Our DFT code, r²SCAN single point with Bader charges (10 atoms, 200 k-points): 11 s on 4 vCPUs (AMD EPYC)."]}}